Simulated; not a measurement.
{"formula": "Sr3RhAu2", "space_group": "Pnma", "property": "Bader charges", "method": {"name": "r²SCAN, with Bader's analysis of the density", "program": "our DFT code", "known_error": "In our tests on over 100 crystals, our DFT code's and VASP's mean charges of an element differed by 0.01 e in the median, and by about 0.3 e at most, in perchlorates, where our DFT code's match a calculation with all the electrons."}, "notes": ["Sites are numbered by element in the order of the structure's list, and are given only where an element's atoms differ by 0.05 e or more.", "A Bader charge is not an oxidation state: in a salt it's usually smaller, and in an alloy it also counts how the atoms share the space.", "Our own script averages the atoms' charges, and gives any maximum of the density on a bond between two like atoms of a non-metal or metalloid to those atoms.", "Electrons between the atoms, as in an electride, count as an atom's unless the density has a maximum there.", "The values leave out spin–orbit coupling."], "structure": {"cell": {"a": 12.448, "b": 4.466, "c": 12.42}, "sites": [["Sr", "4c", 0.0485, 0.25, 0.1274], ["Sr", "4c", 0.2256, 0.25, 0.7942], ["Sr", "4c", 0.385, 0.25, 0.0516], ["Rh", "4c", 0.128, 0.25, 0.3704], ["Au", "4c", 0.3062, 0.25, 0.4933], ["Au", "4c", 0.4867, 0.25, 0.8102]], "relaxed_in": "r²SCAN", "starting_structure": "a calculated one from the Alexandria database"}, "values": {"mean_charges_e": {"Sr": 1.32, "Rh": -1.09, "Au": -1.43}, "charges_of_unlike_sites_e": {"Au1": -1.53, "Au2": -1.34}, "mean_basin_volumes_Å3": {"Sr": 21.5, "Rh": 28.5, "Au": 39.8}}, "ground_state": {"method": "r²SCAN", "program": "our DFT code", "energy_above_hull_meV_per_atom": 18, "magnetic_order": "none"}, "run_times": {"this_property": ["Our DFT code, r²SCAN single point with Bader charges (24 atoms, 126 k-points): 66 s on 16 vCPUs (Intel Xeon)."]}}